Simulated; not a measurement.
{"formula": "YWN2", "space_group": "Pnma", "property": "surface energy and work function", "of": {"face": "(1 0 0)", "termination": "N, with N at 0.55 Å beneath it as cut"}, "method": {"name": "r²SCAN on a slab", "program": "dft", "known_error": "In our r²SCAN tests, work functions were 0.2 eV too low on average and up to 0.7 (37 faces of 16 crystals), and five elements' mean surface energies within 21% of measurement; compounds' are untested."}, "notes": ["The surface stress is rough: in our test on one face of a metal, it went from 0.8 to 1.9 N/m with the mesh and the thickness.", "The cut isn't flat, but goes round some atoms.", "The cut breaks 29.8 Y–N (2.32 to 2.44 Å), 29.8 Y–W (3.24 to 3.39 Å), 6.0 W–N (2.25 Å) and 6.0 Y–Y (3.60 Å) bonds per nm², for the two new faces together.", "The slab is bare and stoichiometric. A learned potential (PET-OMat) chose its cut and starting positions, from which r²SCAN relaxed it. A reconstruction may have been missed, and no other thickness was tried.", "The values leave out spin–orbit coupling."], "caution": "Some of these results are doubtful; see the notes after them.", "values": {"surface_energy_J_per_m2": 2.88, "work_function_eV": 4.59, "tensile_surface_stress_averaged_over_directions_N_per_m": -2.7, "outer_atoms_move_out_from_slab_middle_A": {"N": -0.11}}, "structure": {"cell": {"a": 5.715, "b": 3.191, "c": 10.5}, "sites": [["Y", "4c", 0.0785, 0.25, 0.1458], ["W", "4c", 0.4358, 0.25, 0.9065], ["N", "4c", 0.1651, 0.25, 0.7503], ["N", "4c", 0.2617, 0.25, 0.4927]], "relaxed_in": "r²SCAN", "starting_structure": "a calculated one, made by putting other elements into a structure from the Materials Project or the Crystallography Open Database and relaxing it with the learned potential PET-OMat", "slab": {"atoms": 32, "thickness_A": 11.4, "surface_cell": {"a": 3.19, "b": 10.5, "gamma": 90.0}}}, "ground_state": {"method": "r²SCAN", "program": "dft", "energy_above_hull_meV_per_atom": 0, "magnetic_order": "none"}, "notes_on_the_results": {"notes": ["Relaxing moves N atoms by up to 1.3 Å, so the values are of a face that has rearranged, and may no longer end as it was cut."]}, "run_times": {"this_property": ["The learned potential PET-OMat, first guess at the structure, which DFT may not use (16 atoms): 11 s on 4 vCPUs (AMD EPYC).", "The learned potential PET-OMat, screening and relaxations of candidate slabs, 3 runs (at most 112 atoms): from 79 s (1 face) to 4.0 min (15 faces) on 16 vCPUs, summing to 7.2 min.", "r²SCAN relaxation in a fixed cell, 2 runs (80 atoms, 18 k-points, cell with vacuum, 7 steps): 80 to 99 s each on 16 vCPUs (AMD EPYC).", "r²SCAN single point (80 atoms, 45 k-points, cell with vacuum): 1.8 min on 16 vCPUs (AMD EPYC).", "r²SCAN single point (16 atoms, 1,215 k-points): 91 s on 4 vCPUs (AMD EPYC 9R45).", "r²SCAN single point (80 atoms, 45 k-points, cell with vacuum): 6 s on one H100 GPU.", "r²SCAN relaxation in a fixed cell, 2 runs (32 atoms, cell with vacuum): 49 s (42 k-points, 7 steps) and 51 s (48 k-points, 8 steps) on 16 vCPUs (AMD EPYC).", "r²SCAN single point, 4 runs: from 21 s (16 atoms, 1,224 k-points) to 47 s (32 atoms, 90 k-points, cell with vacuum) on 16 vCPUs (AMD EPYC), summing to 2.4 min.", "Together these used 4.4 vCPU-hours and 6 s of an H100.", "These runs were for 4 cuts of its faces together."]}}